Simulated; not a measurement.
{"formula": "ZnVSF5", "space_group": "P-1", "property": "band gap", "method": {"name": "HSE06, without phonons or spin–orbit coupling", "program": "dft", "known_error": "In our tests on 44 magnetic insulators of 3d metals, HSE06 missed the measured gap, mostly an edge of absorption, by 0.7 eV on average, and was usually too wide."}, "notes": ["Whether the gap is direct is judged in the zone of the magnetic cell, which is twice as large as the crystal's primitive cell and folds its bands.", "HSE06 can hold up moments and open a false gap in a compound that is really a metal, as many with one d electron or a mixed valence are.", "The remaining notes are on the crystal's structure and ground state.", "r²SCAN+U can choose the wrong magnetic order, or give one to a crystal that really has none."], "caution": "The crystal's structure or ground state is in some doubt; see the notes after the results.", "structure": {"cell": {"a": 6.135, "b": 6.297, "c": 8.873, "alpha": 91.7, "beta": 103.85, "gamma": 108.62}, "sites": [["Zn", "2i", 0.1105, 0.5315, 0.2301], ["V", "1a", 0, 0, 0], ["V", "1e", 0.5, 0.5, 0], ["S", "2i", 0.1612, 0.5937, 0.4927], ["F", "2i", -0.0406, 0.8146, 0.8256], ["F", "2i", 0.2273, 0.5583, 0.8823], ["F", "2i", 0.1359, 0.8245, 0.1296], ["F", "2i", 0.305, 0.1757, -0.0154], ["F", "2i", 0.4155, 0.5606, 0.1859]], "relaxed_in": "r²SCAN+U (U = 1 eV on V)", "starting_structure": "a calculated one from the Alexandria database"}, "values": {"band_gap_eV": 1.76, "gap_type": "direct", "least_direct_gap_eV": 1.76, "sizes_of_the_largest_moments_within_atomic_spheres_μB": {"V": 1.51, "S": 0.23}}, "ground_state": {"method": "r²SCAN+U", "program": "dft", "energy_above_hull_meV_per_atom": 133, "band_gap_eV": 0.47, "magnetic_order": "antiferromagnetic"}, "notes_on_the_results": {"notes": ["The remaining notes are on the crystal's structure and ground state.", "The crystal's relaxation moved far from the starting structure."]}, "run_times": {"this_property": ["HSE06 single point with band energies (32 atoms, 12 k-points, bands at 8 k-points, spin-polarised): 1.7 min on 32 vCPUs (AMD EPYC)."]}}